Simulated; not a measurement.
{"material": "AlN with Gd on 33.3% of the cation sites, as a (0001) film at +3% biaxial strain", "series": ["AlN with 16 X on cation sites, in a cell of 48 formula units, as a film at +3% strain: the element X changes", "AlN with n Gd on cation sites, in a cell of 48 formula units, as a film at +3% strain: the number n changes", "AlN with 16 Gd on cation sites, in a cell of 48 formula units, as a film: the strain changes"], "method": "Plane-wave PAW DFT in our DFT code, with static nuclei, in a neutral periodic cell of 48 formula units, Al32Gd16N48. Structures were searched with the learned potential PET-MAD, which also proposed the steps, and relaxed on r²SCAN+rVV10's forces at the k-point (¼, ¼, ¼). Values in r²SCAN, PBEsol and LDA are each relaxed again in that functional, on its own lattice, and HSE06's are single points on the r²SCAN+rVV10 structures. Energies, gaps and charges are taken on four k-points that include Γ, after a search for lower electronic states, which also tries spin in the main method, and in the others if the gap is narrow. A gap is between the last filled and the first empty level there, a defect's included. The smooth cutoff is centred at 570 eV, or 510 eV in HSE06. The film is a bulk cell with no surfaces, whose plane is held at this strain from the same composition's stress-free wurtzite phase (positive is tensile). Its height is free. The cations are in one fixed quasi-random arrangement. The 4f shell of Gd is held in the core. Coordinations are Hoppe's effective ones, with their weighted bond lengths. The dopants' and vacancies' sites aren't searched again in the reversed state, so it can differ in energy. Uniform reversal is a climbing elastic band on which the columns of atoms along c are held in step. The atoms are otherwise free. A barrier is its top over the starting state. That top wasn't tested for a second unstable direction, so a lower way may lie beside it. The polarisation is half the charge that a reversal moves along c, by Berry phases. Those phases, and the images' and the reversed state's energies, are at (¼, ¼, ¼). The steepest slope is the field along c at which the band's own path would run downhill throughout. Nothing is relaxed in a field, so it only estimates the intrinsic coercive field. Real films switch by nuclei and moving walls, at lower fields. The free path holds no atoms, and its barrier depends on the cell's size. It was searched with PET-MAD, on which its way between the saddles rests. The other methods have only the saddle that is highest in the main one.", "known_errors": ["The checks against measurements give mean differences, for r²SCAN+rVV10 unless another method is named. Our marks were set beforehand. A value's is in brackets, and changes between compositions or stresses have to be within 50% of their size, with 80% going the right way.", "The polarisation, against the remanent one of AlScN, AlBN, AlYN, AlGdN, GaScN and ZnMgO films: 7% off on 15 values (mark 10%); the changes are 37% off; 6 of 6 go the right way. This met our marks.", "The steepest slope of a uniform reversal's energy against its polarisation, in stress-free cells, against alloy films' coercive fields: 4.0 times as large on 9 values (mark 50%). This missed our marks. In clamped AlScN it's 6 times. Films switch by nuclei and moving walls.", "That slope's relative changes, against those of coercive fields: the changes are 39% off; 12 of 14 go the right way. This met our marks.", "Barriers have no measured values. Other dopants weren't checked, nor the effects of vacancies.", "VASP's r²SCAN+rVV10 differs by 1% on 6 barriers (of 228 meV per formula unit on average).", "In undoped crystals, on 24 barriers (of 409 meV per formula unit on average), the differences from the RPA are 3% for r²SCAN+rVV10, 4% for r²SCAN, 8% for PBEsol, 4% for LDA and 2% for HSE06.", "The free path is searched twice, the second time harder, and the lower sound one is kept. ", "Our DFT code warns that the Berry phases' mesh is coarse, but 2×2×4 k-points changed 7 polarisations by 0.2% at most.", "Another quasi-random arrangement of the dopants changed 12 uniform barriers by 4% on average, and 19 meV per formula unit at most."], "starting_state": {"r²SCAN+rVV10": {"a_A": 3.45, "c_A": 5.083, "c_over_a": 1.473, "mean_u": 0.4031, "least_and_most_buckling_of_a_column_A": [0.15, 0.68], "volume_per_cation_site_A3": 26.2, "by_element": {"Al": {"coordination": 3.9, "bond_A": 1.945, "bader_charge_e": 2.47}, "Gd": {"coordination": 4.2, "bond_A": 2.291, "bader_charge_e": 1.87}, "N": {"coordination": 3.3, "bond_A": 1.992, "bader_charge_e": -2.27}}, "mean_stress_in_the_plane_GPa": 7.1}, "gap_eV": {"r²SCAN+rVV10": 2.68, "HSE06": 3.44}}, "uniform_reversal": {"by the layered hexagonal structure": {"motion": "Each buckled layer flattens, and buckles the other way.", "barrier_meV_per_formula_unit": {"r²SCAN+rVV10": 235.9, "r²SCAN": 236.7, "PBEsol": 201.2, "LDA": 207.2, "HSE06": 235.1}, "polarisation_uC_per_cm2": {"r²SCAN+rVV10": 92.6, "r²SCAN": 92.8, "PBEsol": 90.4, "LDA": 91.4}, "steepest_slope_as_a_field_there_and_back_MV_per_cm": {"r²SCAN+rVV10": [23.5, 24.0], "r²SCAN": [23.7, 24.2], "PBEsol": [20.1, 20.7], "LDA": [21.0, 21.4]}, "reversed_state's_energy_meV_per_formula_unit": {"r²SCAN+rVV10": 1.2, "r²SCAN": 1.2, "PBEsol": 1.3, "LDA": 1.4}, "r²SCAN+rVV10": {"anions'_mean_travel_against_the_cations_A": 0.987, "effective_charge_of_an_anion_over_that_travel_e": -3.07, "images": {"charge_switched_uC_per_cm2": [0.0, 4.1, 12.7, 28.0, 47.9, 70.7, 94.2, 118.1, 140.2, 159.3, 173.4, 181.4, 185.2], "energy_meV_per_formula_unit": [0.0, 7.4, 35.5, 92.7, 162.8, 216.7, 235.6, 215.6, 161.1, 92.7, 37.8, 9.1, 1.2], "largest_force_left_eV_per_A": 0.05}}, "top": {"r²SCAN+rVV10": {"a_A": 3.45, "c_A": 4.823, "c_over_a": 1.398, "mean_u": 0.502, "least_and_most_buckling_of_a_column_A": [-0.04, 0.05], "volume_per_cation_site_A3": 24.86, "by_element": {"Al": {"coordination": 3.6, "bond_A": 1.908, "bader_charge_e": 2.48}, "Gd": {"coordination": 4.4, "bond_A": 2.261, "bader_charge_e": 1.86}, "N": {"coordination": 3.1, "bond_A": 1.951, "bader_charge_e": -2.27}}, "mean_stress_in_the_plane_GPa": -6.4}, "gap_eV": {"r²SCAN+rVV10": 1.71, "HSE06": 2.37}}}}, "lowest_free_path_found": {"search": "PET-MAD relaxed 10 paths, towards 1 reversed state. The one that was kept, by its r²SCAN+rVV10 top, began as the route by the layered hexagonal structure, taken by single columns. It has 10 high summits in PET-MAD, of which r²SCAN+rVV10 refined 2.", "barrier_meV_per_formula_unit": {"r²SCAN+rVV10": 32.4, "r²SCAN": 27.9, "PBEsol": 34.0, "LDA": 36.9, "HSE06": 25.2}, "PET-MAD": {"deepest_well_on_the_way_under_both_polar_states_meV_per_formula_unit": 9}, "r²SCAN+rVV10": {"barrier_eV_per_cell": 1.56, "barrier_over_the_lowest_uniform_one": 0.14, "columns_at_the_top": {"under a fifth of the way": 7, "on their way": 2, "over four fifths of the way": 15}}, "top": {"r²SCAN+rVV10": {"a_A": 3.45, "c_A": 5.183, "c_over_a": 1.502, "mean_u": 0.5379, "least_and_most_buckling_of_a_column_A": [-0.73, 0.69], "volume_per_cation_site_A3": 26.72, "by_element": {"Al": {"coordination": 3.8, "bond_A": 1.935, "bader_charge_e": 2.47}, "Gd": {"coordination": 4.2, "bond_A": 2.303, "bader_charge_e": 1.89}, "N": {"coordination": 3.3, "bond_A": 1.982, "bader_charge_e": -2.28}}, "mean_stress_in_the_plane_GPa": 7.3}, "gap_eV": {"r²SCAN+rVV10": 2.64, "HSE06": 3.29}}}, "changes": {"from": "AlN with Gd on 33.3% of the cation sites, as a (0001) film at 0% biaxial strain", "the barrier to uniform reversal by the layered hexagonal structure, in meV per formula unit": {"r²SCAN+rVV10": -138.5, "r²SCAN": -131.8, "PBEsol": -140.4, "LDA": -147.9, "HSE06": -133.3, "methods_agree_on_the_sign": "yes"}, "the barrier on the lowest free path found, in meV per formula unit": {"r²SCAN+rVV10": 6.8, "r²SCAN": 6.5, "PBEsol": 7.1, "LDA": 7.2, "HSE06": 6.8, "methods_agree_on_the_sign": "yes"}, "the polarisation that reverses by the layered hexagonal structure, in μC/cm²": {"r²SCAN+rVV10": -15.8, "r²SCAN": -15.4, "PBEsol": -16.7, "LDA": -17.4, "methods_agree_on_the_sign": "yes"}}, "r²SCAN+rVV10_structure_at_the_top_by_the_layered_hexagonal_structure": {"cell_A": [[10.351, 0.0, 0.0], [0.0, 11.952, 0.0], [0.0, 0.0, 9.646]], "fractional_positions": {"Al": "0.9992 0.0335 0.9906; 0.1599 0.2519 0.9714; 0.9943 0.1619 0.2664; 0.9926 0.0066 0.4631; 0.1565 0.2492 0.4789; 0.9901 0.1689 0.6868; 0.1496 0.4103 0.7068; 0.9909 0.6823 0.2243; 0.1317 0.9257 0.2310; 0.9865 0.5006 0.4858; 0.9837 0.6715 0.7132; 0.1517 0.9270 0.7218; 0.3330 0.1689 0.2359; 0.5061 0.4040 0.2462; 0.5073 0.2448 0.4727; 0.3391 0.4904 0.9729; 0.5076 0.7289 0.9383; 0.5178 0.9255 0.2288; 0.5150 0.7472 0.5064; 0.5132 0.9026 0.7224; 0.8398 0.2521 0.9699; 0.6726 0.1558 0.2664; 0.6734 0.9922 0.4951; 0.8309 0.2477 0.4802; 0.6785 0.1607 0.6955; 0.8368 0.4116 0.7023; 0.6636 0.4962 0.9699; 0.8330 0.9256 0.2532; 0.6770 0.4980 0.4817; 0.8282 0.7525 0.4899; 0.6813 0.6633 0.7090; 0.8453 0.9248 0.6982", "Gd": "0.1578 0.4074 0.2278; 0.9963 0.4945 0.9553; 0.1594 0.7677 0.9725; 0.1505 0.7559 0.4701; 0.3398 0.9943 0.9881; 0.5108 0.2503 0.9968; 0.3447 0.9979 0.4684; 0.3239 0.1674 0.7253; 0.5159 0.4120 0.7231; 0.3406 0.6702 0.2187; 0.3362 0.4865 0.4749; 0.3217 0.6661 0.7250; 0.6769 0.0031 0.9641; 0.8294 0.4084 0.2332; 0.8217 0.7663 0.9608; 0.6692 0.6709 0.2340", "N": "0.9798 0.0100 0.2490; 0.1617 0.2204 0.2531; 0.9941 0.1655 0.4786; 0.1348 0.4092 0.4724; 0.0024 0.0109 0.7072; 0.1350 0.2573 0.7015; 0.9995 0.1881 0.9773; 0.1867 0.4048 0.9694; 0.9929 0.5322 0.2299; 0.1428 0.7638 0.2226; 0.9703 0.6559 0.5048; 0.1475 0.9366 0.4333; 0.9956 0.4969 0.7141; 0.1331 0.7727 0.7194; 0.9920 0.6713 0.9383; 0.1413 0.9484 0.0219; 0.3710 0.0139 0.2300; 0.5066 0.2428 0.2466; 0.3339 0.1915 0.4794; 0.5294 0.4003 0.4810; 0.3249 0.9725 0.7261; 0.5248 0.2293 0.7249; 0.3114 0.1767 0.9824; 0.5040 0.4318 0.9785; 0.3518 0.4792 0.2305; 0.5034 0.7785 0.2288; 0.3528 0.6771 0.4778; 0.5295 0.9019 0.5159; 0.3101 0.4798 0.7196; 0.5227 0.7378 0.7185; 0.3467 0.6508 0.9695; 0.5104 0.8809 0.9387; 0.6727 0.9982 0.2480; 0.8317 0.2257 0.2621; 0.6642 0.1555 0.4774; 0.8347 0.4126 0.4791; 0.6828 0.0020 0.7129; 0.8308 0.2491 0.6898; 0.6971 0.1764 0.9860; 0.8072 0.4039 0.9596; 0.6484 0.4888 0.2505; 0.8505 0.7729 0.2413; 0.6719 0.6653 0.4819; 0.8381 0.9174 0.4865; 0.6981 0.5100 0.7015; 0.8269 0.7617 0.7116; 0.6548 0.6469 0.9639; 0.8663 0.9421 0.9682"}}, "run_times": ["one route's r²SCAN+rVV10 relaxations and elastic bands in our DFT code, with starts and steps from PET-MAD (96 atoms): 1,332 s on 8 vCPUs (Intel Xeon).", "a search for paths with PET-MAD, and its r²SCAN+rVV10 saddles in our DFT code, 2 runs (96 atoms): 2,887 to 5,349 s each on 16 vCPUs (Intel Xeon).", "r²SCAN+rVV10 single points in our DFT code, with a search for lower electronic states and Bader charges (96 atoms): 698 s on 8 vCPUs (Intel Xeon).", "the phases, bands and saddle relaxed again in r²SCAN, in our DFT code, with steps from PET-MAD (96 atoms): 527 s on 8 vCPUs (AMD EPYC).", "r²SCAN single points in our DFT code, with a search for lower electronic states (96 atoms): 243 s on 8 vCPUs (AMD EPYC 9755).", "the phases, bands and saddle relaxed again in PBEsol, in our DFT code, with steps from PET-MAD (96 atoms): 811 s on 8 vCPUs (Intel Xeon).", "PBEsol single points in our DFT code, with a search for lower electronic states (96 atoms): 388 s on 8 vCPUs (Intel Xeon).", "the phases, bands and saddle relaxed again in LDA, in our DFT code, with steps from PET-MAD (96 atoms): 1,111 s on 8 vCPUs (Intel Xeon).", "LDA single points in our DFT code, with a search for lower electronic states (96 atoms): 299 s on 8 vCPUs (Intel Xeon).", "HSE06 single points in our DFT code, with a search for lower electronic states (96 atoms): 1,159 s on 16 vCPUs (Intel Xeon).", "r²SCAN+rVV10 single points in our DFT code, with a search for lower electronic states and Berry phases (96 atoms): 815 s on 8 vCPUs (Intel Xeon).", "r²SCAN single points in our DFT code, with a search for lower electronic states and Berry phases (96 atoms): 556 s on 8 vCPUs (Intel Xeon).", "PBEsol single points in our DFT code, with a search for lower electronic states and Berry phases (96 atoms): 667 s on 8 vCPUs (Intel Xeon).", "LDA single points in our DFT code, with a search for lower electronic states and Berry phases (96 atoms): 647 s on 8 vCPUs (Intel Xeon)."]}